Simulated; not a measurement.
{"formula": "Cd3BeS4", "space_group": "I-42m", "property": "point defect", "of": {"defect": "F on S's site"}, "method": {"name": "HSE06 supercell at one k-point, with the atoms held where r²SCAN left them after a search in PBEsol, and corrected for its size", "program": "VASP 6.6.1, with our DFT code for the band gap and the permittivities, and pydefect 0.10.1 for the correction"}, "notes": ["Charges from +1 to −1 were calculated, in a supercell of 48 atoms whose images lie 10.5 Å apart. There, at one mean-value k-point, away from Γ, VASP relaxed eleven defect structures with PBEsol, and then, with r²SCAN, the best at each charge that the defect held. A relaxation stops, often at its first step in the second functional, once it is predicted to gain under 4 meV more in the first or 8 meV in the second, and that gain is counted. One that runs out of steps may have up to 50 meV left. The size correction (after Kumagai and Oba) uses a static permittivity of 8.9 to 9.2 by axis.", "Only the nearest neighbours are listed, so longer bonds may be left out.", "The remaining notes are on the crystal's structure and ground state.", "The gap in r²SCAN is typically 20 to 30% too narrow, by our tests."], "caution": "Some of these results are doubtful; see the notes after them.", "structure": {"cell": {"a": 5.634, "c": 11.119}, "sites": [["Cd", "2a", 0, 0, 0], ["Cd", "4d", 0, 0.5, 0.25], ["Be", "2b", 0, 0, 0.5], ["S", "8i", 0.2186, 0.2186, 0.3887]], "relaxed_in": "r²SCAN", "starting_structure": "a calculated one from the Alexandria database"}, "values": {"host_band_gap_eV": 2.71, "stable_charges": null, "transition_levels": [{"charges": "+1/-1", "above_valence_band_eV": null, "below_conduction_band_eV": null}]}, "ground_state": {"method": "r²SCAN", "program": "our DFT code", "energy_above_hull_meV_per_atom": 32, "magnetic_order": "none"}, "notes_on_the_results": {"notes": ["VASP then ran HSE06 on two of the defect's structures and on the perfect cell, with the atoms held. Those are the states that were stable in r²SCAN or might become so, and the hybrid hasn't tested any other charge. The valence-band top is the perfect cell's highest level, moved by r²SCAN's step from its k-point to the true top, and the gap of 2.7 eV is HSE06's by our DFT code.", "As the Fermi level rises through the gap, the defect's charge seems to go from +1 to −1. (+1/−1) isn't settled: at a charge of 0, the search for a trapped electron found only one that has at most a quarter of its orbital on any one atom, and whose depth this method can't give. Such a carrier can still be a small polaron that one atom shares with its neighbours. By r²SCAN or r²SCAN+rVV10, with the self-interaction taken out, most that we examined had over two thirds of their orbital on seven atoms. Whatever that state's energy, the charges +1 and −1 cross 2.07 eV above the valence-band top and 0.64 eV below the conduction-band bottom, so the donor level is at least that deep. The charge of −1 may not be stable at all, since the state at a charge of 0 may lie lower.", "Counting from the valence-band top, the study from r²SCAN's energies, in the same gap, has (+1/−1) unsettled at 1.92 eV.", "At a charge of +1, it has 1 Be at 1.51 Å, where S had 1 Be at 2.14 Å and 3 Cd at 2.53 to 2.56 Å (of which 3 Cd are now 2.84 to 3.41 Å away), and lies 0.5 Å off the site. At a charge of −1, it has 1 Be at 1.50 Å and 2 Cd at 2.53 to 2.62 Å, where S had 1 Be at 2.14 Å and 3 Cd at 2.53 to 2.56 Å (of which 1 Cd is now 2.99 Å away), and lies 0.9 Å off the site.", "HSE06 often makes so wide a gap too narrow, by a few tenths of an eV or, in the widest, by over 2 eV, so levels may lie further from one edge or both than is given, and one just inside the true gap may be missed."], "on_the_method": {"known_error": "Twenty donors' levels were 0.13 eV from measured ones on average, but the eight deeper than 0.1 eV were 0.3 off and the worst 1.2."}}, "run_times": {"this_property": ["Our DFT code, r²SCAN single point (8 atoms, 75 k-points): 5 s on 4 vCPUs (AMD EPYC 9R45).", "Our DFT code, HSE06 single point with band energies (8 atoms, 75 k-points, bands at 2 k-points): 43 s on 16 vCPUs (Intel Xeon).", "Our DFT code, r²SCAN single point with band energies (8 atoms, 5×5×5 k-mesh, bands at 4 k-points): 8 s on 4 vCPUs (Intel Xeon Platinum 8175M).", "Our DFT code, r²SCAN DFPT Γ-point phonons, permittivity and Born charges with their ground state (8 atoms, 5×5×5 k-mesh, further k-points of its own for the field's response): 28 s on 16 vCPUs (AMD EPYC).", "pydefect, finite-size charge corrections, 18 runs: 2 to 3 s each on 4 vCPUs, summing to 45 s.", "Its runs, timed or not, include those on the perfect crystal, and the semilocal search for the defect's structures."]}}